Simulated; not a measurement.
{"formula": "Hf3Ni6P5", "space_group": "Pmmn", "property": "electric field gradients and quadrupole couplings", "method": {"name": "r²SCAN", "program": "our DFT code", "known_error": "In our tests on 74 crystals, 83 quadrupole couplings of various elements lay typically 10% from the measured ones, and within 25% four times in five, though small ones can be far off."}, "notes": ["The gradients are for atoms at rest. Vzz is the tensor's principal value of largest size. A coupling is the size of eQVzz/h, for the isotope's tabulated quadrupole moment Q (Stone, IAEA, INDC(NDS)-0833, 2021). A site's number counts its element's sites in the structure's order.", "Spin–orbit coupling is left out, which can move the gradients at and beside Hf. In our tests it moved some heavy elements' by next to nothing, and Bi's in Bi₂Se₃ by over half.", "The gradient at Ni1, Ni2, Ni3 and Ni4 is less sure than the known error says. In our repeats of gradients over 0.3 × 10²¹ V/m² that passed our other checks, our DFT code's and VASP's sizes differed by over a quarter at 17 of 48 sites of Ni and 12 of 44 of Ir, against 4% of all others."], "caution": "Some of these results are doubtful; see the notes after them.", "values": {"sites": {"Hf1": {"Vzz_1e21_V_per_m2": 10.0, "asymmetry": 0.3, "Vzz_axis": "along b", "isotope": "177Hf", "quadrupole_coupling_size_MHz": 815, "highest_NQR_line_MHz": 173}, "Hf2": {"Vzz_1e21_V_per_m2": 8.02, "asymmetry": 0.97, "Vzz_axis": "towards a neighbouring Ni", "isotope": "177Hf", "quadrupole_coupling_size_MHz": 654, "highest_NQR_line_MHz": 126}, "Ni1": {"Vzz_1e21_V_per_m2": -4.25, "asymmetry": 0.37, "isotope": "61Ni", "quadrupole_coupling_size_MHz": 16.7, "highest_NQR_line_MHz": 8.51}, "Ni2": {"Vzz_1e21_V_per_m2": -2.47, "asymmetry": 0.9, "isotope": "61Ni", "quadrupole_coupling_size_MHz": 9.69, "highest_NQR_line_MHz": 5.45}, "Ni3": {"Vzz_1e21_V_per_m2": 2.93, "asymmetry": 0.01, "isotope": "61Ni", "quadrupole_coupling_size_MHz": 11.5, "highest_NQR_line_MHz": 5.74}, "Ni4": {"Vzz_1e21_V_per_m2": -1.09, "asymmetry": 0.03, "isotope": "61Ni", "quadrupole_coupling_size_MHz": 4.27, "highest_NQR_line_MHz": 2.14}, "P1": {"Vzz_1e21_V_per_m2": -0.43, "asymmetry": 0.02}, "P2": {"Vzz_1e21_V_per_m2": 3.48, "asymmetry": 0.16}, "P3": {"Vzz_1e21_V_per_m2": 0.98, "asymmetry": 0.92}}}, "structure": {"origin_choice": 2, "cell": {"a": 3.573, "b": 11.16, "c": 9.092}, "sites": [["Hf", "2a", 0.25, 0.25, 0.2372], ["Hf", "4e", 0.25, 0.5951, 0.2568], ["Ni", "2b", 0.25, 0.75, 0.0234], ["Ni", "2b", 0.25, 0.75, 0.5218], ["Ni", "4e", 0.25, 0.082, 0.4947], ["Ni", "4e", 0.25, 0.5636, 0.8937], ["P", "2a", 0.25, 0.25, 0.6372], ["P", "4e", 0.25, 0.1271, 0.9697], ["P", "4e", 0.25, 0.58, 0.6535]], "relaxed_in": "r²SCAN", "starting_structure": "a calculated one from the Alexandria database"}, "ground_state": {"method": "r²SCAN", "program": "our DFT code", "energy_above_hull_meV_per_atom": 38, "magnetic_order": "none"}, "notes_on_the_results": {"notes": ["At Ni1, Ni2, Ni3, Ni4, P1, P2 and P3, a coarser mesh of k-points may change the gradient by up to a quarter, or by 0.04 × 10²¹ V/m² where it is small.", "Where the asymmetry is near 1, Vzz's sign and axis say little."]}, "run_times": {"this_property": ["Our DFT code, r²SCAN single point with electric field gradients, 2 runs (28 atoms): 52 s (162 k-points) and 81 s (280 k-points) on 16 vCPUs (Intel Xeon)."]}}